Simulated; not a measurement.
{"formula": "RbF", "space_group": "Fm-3m", "property": "the band gap in the modified Becke–Johnson potential, a semilocal stand-in for a hybrid", "method": {"name": "the mBJ potential, starting from the crystal as relaxed in r²SCAN", "program": "VASP 6.6.1", "run_in": "mBJ", "in_general": "Tran and Blaha's potential (2009) is made for gaps. It is self-consistent on the ground state's structure and magnetic order, without spin–orbit coupling. In our tests against measured gaps, it erred by 0.2 eV without bias for 29 common s–p semiconductors, where r²SCAN was 0.55 too low. mBJ averaged 0.7 too low for wide-gap insulators, 0.4 for empty d shells and 1.3 for copper(I). Open d shells can be far off. VASP gives the potential and its levels, and our own scripts find the band edges.", "caveats": ["The authors of mBJ fitted its two parameters to the measured band gaps of 23 solids, and this crystal may have been among them."]}, "structure": {"cell": {"a": 5.636}, "sites": [["Rb", "4a", 0, 0, 0], ["F", "4b", 0.5, 0.5, 0.5]], "relaxed_in": "r²SCAN", "starting_structure": "a measured one from the Crystallography Open Database"}, "values": {"band_gap_in_mBJ_in_eV": 9.31, "excess_of_the_least_direct_gap_over_the_band_gap_in_mBJ_in_eV": 0.07}, "notes_on_the_results": {"notes": ["Band gap in mBJ, by VASP, on the structure that r²SCAN gave: 9.31 eV, indirect, from X to Γ. The least direct gap is 9.38 eV, at Γ.", "The potential's strength c, which follows from the cell's mean of |∇ρ|/ρ, is 1.49. Becke and Johnson's own potential has c = 1.", "Band gap in r²SCAN itself, by our DFT code in the ground state: 6.37 eV, indirect, from X to Γ."]}, "run_times": {"this_calculation": ["VASP, mBJ ground state and band-edge search (2 atoms, 6×6×6 k-mesh): 30 s on 16 vCPUs (AMD EPYC)."]}}